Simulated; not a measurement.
{"formula": "MgMnB14", "space_group": "Imma", "property": "magnetic ground state among collinear orders", "method": {"name": "r²SCAN", "program": "dft", "known_error": "On insulators without a U in our tests, it told rightly whether a magnet has a net moment or is an antiferromagnet in 124 of 135, missed measured ordered moments by 0.4 μB on average, and gave an order to 9 of 22 that really have none. Its competing phases and elements may have used any of our builds. Put on one zero, their energies agreed within 0.13 meV per atom in nine of ten, but about one magnetic run in fifty ended in another state."}, "notes": ["The moments are spins alone, and a site's is that within a sphere whose radius is about 0.4 of its atom's shortest bond."], "caution": "Some of these results are doubtful; see the notes after them.", "structure": {"cell": {"a": 5.924, "b": 10.414, "c": 8.118}, "sites": [["Mg", "4e", 0, 0.25, 0.637], ["Mn", "4c", 0.25, 0.25, 0.25], ["B", "8h", 0, 0.0833, 0.1745], ["B", "8h", 0, 0.1408, 0.3818], ["B", "8h", 0, 0.1665, 0.973], ["B", "16j", 0.1571, 0.0642, 0.8369], ["B", "16j", 0.2469, 0.0789, 0.0454]], "relaxed_in": "r²SCAN", "starting_structure": "a calculated one from the Alexandria database"}, "values": {"magnetic_order": "antiferromagnetic", "kind_of_order_is_decided_in_this_method": true, "net_moment_μB_per_formula_unit": 0.0, "site_moments_μB": {"Mn": [3.51, -3.51]}, "list_of_orders": [{"order": "the ground state's order (spins opposed in all of the Mn–Mn pairs at 2.97 Å and all at 6.62 Å)", "energy_meV_per_magnetic_atom": -245}, {"order": "spins opposed in all of the Mn–Mn pairs at 2.97 Å and half at 6.62 Å", "energy_meV_per_magnetic_atom": -241}, {"order": "spins opposed in all of the Mn–Mn pairs at 2.97 Å and none at 6.62 Å", "energy_meV_per_magnetic_atom": -234}, {"order": "spins opposed in half of the Mn–Mn pairs at 2.97 Å and half at 6.62 Å", "energy_meV_per_magnetic_atom": -164}, {"order": "parallel spins", "energy_meV_per_magnetic_atom": 0}]}, "ground_state": {"method": "r²SCAN", "program": "dft", "energy_above_hull_meV_per_atom": 32}, "notes_on_the_results": {"notes": ["By their coarse meshes of k-points, the list's energies can be several meV off.", "Spins are opposed in all of the Mn–Mn pairs at 2.96 Å. The spins form alternating (110) layers, 2.6 Å apart.", "This is the lowest state found from seven collinear starts. The list's distances and energies, per Mn, are from rougher runs with fewer k-points, on the structure relaxed from parallel spins. With the two compared states relaxed and with the full k-points, this state lies 256 meV per Mn below parallel spins. The list leaves out further states, from −114 up.", "Calculated moments can open a gap as narrow as this crystal's in one that is really a metal, as r²SCAN's do in TaSe₂, though a real gap may also be wider."]}}